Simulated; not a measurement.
{"material": "TaSi₂ on InAs(001)", "family": "semiconductors under one contact", "design": {"semiconductor": "InAs", "face": "(001)", "contact": "TaSi2"}, "name": "TaSi₂ on InAs(001)", "semiconductor": "InAs", "semiconductor_face": "(001)", "contact": "TaSi2", "contact_structure": "CrSi₂ type", "contact_space_group": "P6_222", "spin": "none, so any magnetic order is left out", "terminating_element": null, "segregated_element": null, "method": "Periodic cells of alternating semiconductor and contact, each with two interfaces and its own orientation of the contact, which takes the strain. The learned potential PET-MAD chose each cell's endings and arrangement. Our DFT code then relaxed all but the semiconductor's middle in r²SCAN (PAW, 480 eV). A barrier joins r²SCAN's Fermi level to the bulk's HSE06 band edges through the electrostatic potential in that middle, with spin–orbit coupling in the valence edge. It and the interface energy are means of the cell's two interfaces. The interface energy is against the bulk semiconductor and the strained contact, whose strain energy is the learned potential's, at the chemical potentials given, which are in the middle of any range that is left free, and against the pure element for any added atoms. That with no reservoir has each cell at the potentials that favour it least, of those that the two crystals allow. A relaxation has settled once its forces are under 0.12 eV/Å and the next step promises under 0.03 eV, or once they are under 0.35 eV/Å and two steps have gained under 0.03 eV.", "check_against_measurements": {"summary": "The calculated electron barriers were compared with 84 published values, for cleanly laid metals and a few silicides on 16 semiconductors, and their difference between two semiconductors under one contact was 0.42 eV off (root mean square), or 0.38 eV without two partly finished cases. Diamond, SiC, GaN and ZnO were then set aside, as their barriers had been 0.6 to 1.2 eV off in separate checks of changing the contact, and on the other eleven it was 0.30 eV off, against 0.58 eV for predicting none, with barriers that were 0.16 eV too low on average, and nearly 0.4 eV on ZnS, ZnTe and CdTe. The difference between two contacts on one III–V crystal was worse than predicting none, and so was that between two nitrides or other such compounds on Si or Ge. On Ge, counting a later comparison, six of the seven contacts that were calculated under 0.35 eV measure 0.49 to 0.60. The ordered alloys, InAs, GaSb, AlSb, AlP, BP, BAs, BeTe, CdSe, the polar faces of CdS, compound contacts on any of these but Si and Ge, hole barriers, interface energies and the effect of changing the face are unchecked.", "properties": {"electron barrier": {"bar": "missed, with an error in a change of 0.42 eV, against a bar of 0.40 and 1.50 for predicting no change, once two partly finished cases are counted", "least_change_taken_as_resolved": "0.45 eV"}}, "failed": {"a barrier's change between two contacts on one III–V crystal": "an error in a change of 0.22 eV, against a bar of 0.40 and 0.17 for predicting no change", "a barrier's change between two nitrides or other such compounds on Si or Ge": "an error in a change of 0.36 eV, against a bar of 0.40 and 0.26 for predicting no change"}}, "notes": ["arsenic's chemical potential is against its layers as r²SCAN relaxed them, which lie much further apart than in grey arsenic", "every interface is clean and at 0 K; the search lets the outer 3 to 4 Å of each crystal mix, which for a reactive metal can take up most or all of the contact, as that may be only 11 Å thick", "the search is short and can miss the lowest arrangement, and the barriers have no image lowering or band bending", "the k-mesh is shifted to leave out the zone's centre, so states at a band's very edge aren't sampled; a negative barrier means that the Fermi level lies in the band, and its size is rough", "VASP supplied the band edges' small steps from the k-mesh to the true extrema, and the spin–orbit shift"], "caution": "Some of these results are doubtful; see the notes after them.", "electron_barrier_eV": -0.41, "hole_barrier_eV": 0.66, "hse06_band_gap_eV": 0.25, "interface_energy_J_per_m2": 1.48, "interface_energy_with_no_reservoir_J_per_m2": 1.99, "values_are": "means over the cells", "cells_without_a_result": 0, "barrier_standard_error_eV": 0.1, "barrier_standard_error_is": "from the 0.14 eV by which such a contact's cells usually scatter", "chemical_potentials_against_the_elements_eV": {"In": -0.39, "As": -0.39, "Ta": -0.69, "Si": -0.35}, "cells": [{"contact_face": "(10-11)", "contact_strains_percent": [6.5, -5.5], "area_angstrom2": 111.9, "formula": "As56In48Si58Ta36", "electron_barrier_eV": -0.43, "hole_barrier_eV": 0.68, "interface_energy_J_per_m2": 1.43, "rough_electron_barriers_at_the_semiconductors_upper_and_lower_faces_from_the_field_in_its_middle_eV": [-0.38, -0.49], "k_mesh": [4, 2, 1], "largest_force_eV_per_angstrom": 0.056, "relaxation_settled": true, "thickest_mixed_layer_angstrom": 0.0, "contact_atoms": 94, "contact_atoms_over_3.6_angstrom_from_the_semiconductors": 50, "structure_from_the_learned_potential": {"lattice_angstrom": [[-8.638, 0.0, 0.0], [-4.319, -12.957, 0.0], [-2.071, 4.656, 38.486]], "species": ["Si", "Si", "Si", "Si", "Si", "Si", "Si", "Si", "Si", "Si", "Si", "Si", "Si", "Si", "Ta", "Ta", "Ta", "Si", "Ta", "Ta", "Ta", "Si", "Si", "Ta", "Ta", "Ta", "As", "As", "As", "As", "As", "As", "As", "In", "In", "In", "In", "In", "In", "As", "As", "As", "As", "As", "As", "In", "In", "In", "In", "In", "In", "As", "As", "As", "As", "As", "As", "In", "In", "In", "In", "In", "In", "As", "As", "As", "As", "As", "As", "In", "In", "In", "In", "In", "In", "As", "As", "As", "As", "As", "As", "In", "In", "In", "In", "In", "In", "As", "As", "As", "As", "As", "As", "In", "In", "In", "In", "In", "In", "As", "As", "As", "As", "As", "As", "In", "In", "In", "In", "In", "In", "As", "As", "As", "As", "As", "As", "In", "In", "In", "In", "In", "In", "As", "As", "As", "As", "As", "As", "As", "Ta", "Si", "Ta", "Ta", "Si", "Ta", "Ta", "Ta", "Ta", "Si", "Ta", "Si", "Si", "Ta", "Si", "Si", "Si", "Si", "Si", "Si", "Si", "Si", "Si", "Si", "Si", "Si", "Si", "Si", "Si", "Ta", "Ta", "Ta", "Ta", "Ta", "Ta", "Ta", "Ta", "Ta", "Si", "Si", "Si", "Si", "Si", "Si", "Si", "Si", "Si", "Si", "Si", "Si", "Si", "Si", "Si", "Si", "Si", "Si", "Ta", "Ta", "Ta", "Ta", "Ta", "Ta", "Ta", "Ta", "Ta", "Si", "Si", "Si"], "cartesian_positions_angstrom": [[-8.509, -12.718, -17.299], [-7.11, -8.398, -17.273], [-5.664, -4.084, -17.268], [-7.584, -2.406, -16.726], [-9.02, -6.714, -16.69], [-10.437, -11.068, -16.686], [-1.491, -1.781, -16.664], [-4.366, -10.405, -16.64], [-2.989, -6.078, -16.613], [-4.102, -2.084, -16.071], [-5.635, -6.386, -15.985], [-7.009, -10.717, -15.994], [-4.344, -12.714, -15.568], [-2.904, -8.378, -15.538], [-6.069, -0.488, -15.524], [-9.018, -9.072, -15.52], [-7.602, -4.716, -15.497], [-1.511, -4.056, -15.484], [-2.573, -0.202, -15.022], [-5.468, -8.809, -14.989], [-4.099, -4.47, -14.982], [-8.835, -11.582, -14.538], [-7.491, -7.244, -14.484], [-10.201, -6.453, -14.39], [-8.656, -2.112, -14.366], [-11.569, -10.756, -14.358], [-6.08, -2.957, -14.072], [-5.55, -11.081, -13.73], [-2.616, -2.51, -13.717], [-4.222, -6.729, -13.576], [-7.33, -0.136, -13.304], [-8.117, -5.528, -12.984], [-9.187, -9.876, -12.966], [-10.707, -6.552, -11.523], [-6.066, -6.484, -11.481], [-6.88, -10.794, -11.456], [-7.08, -2.3, -11.412], [-11.363, -10.682, -11.402], [-1.435, -2.293, -11.325], [-2.21, -0.059, -10.033], [-6.538, -0.004, -10.025], [-6.491, -8.631, -9.984], [-2.07, -4.426, -9.92], [-6.327, -4.35, -9.904], [-10.893, -8.592, -9.842], [-4.375, -0.033, -8.461], [-4.353, -12.944, -8.429], [-8.542, -4.393, -8.381], [-8.665, -8.648, -8.405], [-4.207, -4.256, -8.365], [-4.39, -8.607, -8.315], [-8.628, -6.522, -6.855], [-8.637, -2.175, -6.914], [-4.328, -6.43, -6.86], [-4.311, -2.125, -6.864], [-8.634, -10.827, -6.916], [-4.329, -10.806, -6.877], [-6.478, -10.797, -5.344], [-6.478, -6.478, -5.344], [-10.797, -10.797, -5.344], [-2.16, -6.478, -5.344], [-2.16, -2.16, -5.344], [-6.478, -2.16, -5.344], [-6.478, -8.638, -3.818], [-6.478, -4.319, -3.818], [-10.797, -8.638, -3.818], [-2.16, -4.319, -3.818], [-2.16, 0.0, -3.818], [-6.478, 0.0, -3.818], [0.0, 0.0, -2.29], [-4.319, -8.638, -2.29], [-4.319, 0.0, -2.29], [-8.638, -8.638, -2.29], [-8.638, -4.319, -2.29], [-4.319, -4.319, -2.29], [-4.319, -10.797, -0.764], [-4.319, -6.478, -0.764], [-8.638, -10.797, -0.764], [-8.638, -6.478, -0.764], [-8.638, -2.16, -0.764], [-4.319, -2.16, -0.764], [-6.478, -2.16, 0.764], [-10.797, -10.797, 0.764], [-2.16, -2.16, 0.764], [-6.478, -10.797, 0.764], [-6.478, -6.478, 0.764], [-10.797, -6.478, 0.764], [-6.478, 0.0, 2.29], [-10.797, -8.638, 2.29], [-2.16, 0.0, 2.29], [-6.478, -8.638, 2.29], [-6.478, -4.319, 2.29], [-2.16, -4.319, 2.29], [-4.319, -4.319, 3.818], [-4.319, 0.0, 3.818], [-8.638, -4.319, 3.818], [0.0, 0.0, 3.818], [-4.319, -8.638, 3.818], [-8.638, -8.638, 3.818], [-4.319, -2.16, 5.344], [-8.638, -10.797, 5.344], [-8.638, -2.16, 5.344], [-4.319, -10.797, 5.344], [-4.319, -6.478, 5.344], [-8.638, -6.478, 5.344], [-2.157, -6.506, 6.839], [-2.182, -2.102, 6.858], [-6.477, -6.43, 6.866], [-6.47, -2.2, 6.851], [-10.78, -10.769, 6.863], [-6.485, -10.797, 6.873], [-2.329, -4.316, 8.283], [-6.506, -0.022, 8.333], [-10.513, -8.624, 8.42], [-6.332, -8.602, 8.399], [-6.722, -12.926, 8.453], [-6.546, -4.315, 8.507], [-0.103, -0.147, 9.695], [-4.111, -8.566, 9.836], [-8.852, -4.388, 9.847], [-4.375, -4.502, 10.057], [-8.335, -8.536, 10.131], [-4.567, -0.11, 10.17], [-1.318, -2.252, 11.257], [-2.781, -6.473, 11.354], [-4.163, -10.883, 11.36], [-7.779, -6.177, 11.837], [-9.4, -10.583, 11.868], [-6.468, -1.986, 11.939], [-6.749, -12.613, 12.553], [-11.364, -8.946, 12.604], [-5.346, -8.354, 12.642], [-8.438, -0.355, 12.653], [-9.852, -4.649, 12.67], [-3.833, -4.021, 12.671], [-7.895, -8.704, 13.083], [-4.952, -0.099, 13.102], [-6.363, -4.398, 13.191], [-2.243, -2.05, 13.735], [-11.179, -11.354, 13.746], [-5.189, -10.721, 13.755], [-8.271, -2.704, 13.782], [-9.757, -7.02, 13.792], [-3.74, -6.382, 13.809], [-4.91, -2.424, 14.24], [-6.371, -6.786, 14.254], [-7.831, -11.056, 14.255], [-8.33, -5.12, 14.825], [-9.794, -9.43, 14.818], [-6.888, -0.795, 14.836], [-3.776, -8.791, 14.942], [-2.306, -4.464, 14.981], [-0.843, -0.154, 14.995], [-6.321, -9.153, 15.519], [-3.431, -0.533, 15.54], [-4.876, -4.833, 15.548], [-3.729, -11.073, 16.044], [-0.847, -2.442, 16.058], [-2.288, -6.757, 16.06], [-6.814, -3.142, 16.036], [-8.268, -7.455, 16.033], [-9.698, -11.773, 16.02], [-6.351, -11.533, 16.636], [-3.464, -2.893, 16.651], [-4.902, -7.215, 16.647], [-7.993, -0.525, 17.21], [-9.428, -4.847, 17.209], [-10.871, -9.168, 17.199], [-5.339, -1.157, 17.229], [-6.775, -5.479, 17.238], [-8.217, -9.794, 17.213], [-2.026, -0.942, 17.754], [-3.459, -5.258, 17.764], [-4.896, -9.585, 17.742], [-5.398, -3.593, 18.334], [-6.834, -7.911, 18.315], [-8.274, -12.229, 18.309], [-7.99, -2.947, 18.402], [-9.429, -7.265, 18.399], [-10.863, -11.586, 18.394], [-4.825, -11.965, 19.0], [-1.948, -3.319, 19.0], [-3.377, -7.646, 18.994], [-6.556, -0.912, 19.495], [-7.984, -5.227, 19.492], [-9.415, -9.556, 19.478], [-5.343, -5.939, 19.52], [-6.78, -10.254, 19.506], [-3.918, -1.606, 19.525], [-0.525, -1.374, 20.098], [-1.968, -5.686, 20.099], [-3.393, -10.017, 20.094], [-6.53, -3.31, 20.721], [-7.956, -7.625, 20.694], [-9.388, -11.961, 20.696], [-3.857, -3.957, 20.686], [-5.261, -8.281, 20.677], [-6.717, -12.598, 20.686]]}, "structure_relaxed_in_r2scan": {"lattice_angstrom": [[-8.638, 0.0, 0.0], [-4.319, -12.957, 0.0], [-1.987, 4.607, 38.532]], "species": ["Si", "Si", "Si", "Si", "Si", "Si", "Si", "Si", "Si", "Si", "Si", "Si", "Si", "Si", "Ta", "Ta", "Ta", "Si", "Ta", "Ta", "Ta", "Si", "Si", "Ta", "Ta", "Ta", "As", "As", "As", "As", "As", "As", "As", "In", "In", "In", "In", "In", "In", "As", "As", "As", "As", "As", "As", "In", "In", "In", "In", "In", "In", "As", "As", "As", "As", "As", "As", "In", "In", "In", "In", "In", "In", "As", "As", "As", "As", "As", "As", "In", "In", "In", "In", "In", "In", "As", "As", "As", "As", "As", "As", "In", "In", "In", "In", "In", "In", "As", "As", "As", "As", "As", "As", "In", "In", "In", "In", "In", "In", "As", "As", "As", "As", "As", "As", "In", "In", "In", "In", "In", "In", "As", "As", "As", "As", "As", "As", "In", "In", "In", "In", "In", "In", "As", "As", "As", "As", "As", "As", "As", "Ta", "Si", "Ta", "Ta", "Si", "Ta", "Ta", "Ta", "Ta", "Si", "Ta", "Si", "Si", "Ta", "Si", "Si", "Si", "Si", "Si", "Si", "Si", "Si", "Si", "Si", "Si", "Si", "Si", "Si", "Si", "Ta", "Ta", "Ta", "Ta", "Ta", "Ta", "Ta", "Ta", "Ta", "Si", "Si", "Si", "Si", "Si", "Si", "Si", "Si", "Si", "Si", "Si", "Si", "Si", "Si", "Si", "Si", "Si", "Si", "Ta", "Ta", "Ta", "Ta", "Ta", "Ta", "Ta", "Ta", "Ta", "Si", "Si", "Si"], "cartesian_positions_angstrom": [[-8.525, -12.679, -17.3], [-7.136, -8.365, -17.279], [-5.684, -4.048, -17.26], [-7.581, -2.408, -16.76], [-9.025, -6.716, -16.714], [-10.435, -11.065, -16.696], [-1.493, -1.776, -16.658], [-4.378, -10.381, -16.629], [-2.979, -6.079, -16.614], [-4.077, -2.049, -16.081], [-5.633, -6.337, -16.009], [-7.008, -10.675, -15.986], [-4.335, -12.671, -15.5], [-2.914, -8.334, -15.481], [-6.066, -0.492, -15.567], [-9.023, -9.078, -15.528], [-7.601, -4.716, -15.512], [-1.494, -4.028, -15.466], [-2.538, -0.177, -15.039], [-5.464, -8.771, -15.021], [-4.083, -4.45, -15.032], [-8.851, -11.596, -14.538], [-7.522, -7.228, -14.502], [-10.202, -6.407, -14.368], [-8.653, -2.101, -14.412], [-11.535, -10.721, -14.356], [-6.095, -2.961, -14.082], [-5.543, -11.022, -13.742], [-2.616, -2.472, -13.717], [-4.215, -6.706, -13.594], [-7.252, -0.145, -13.32], [-8.083, -5.536, -12.959], [-9.161, -9.928, -12.943], [-10.697, -6.583, -11.523], [-6.034, -6.49, -11.487], [-6.88, -10.812, -11.475], [-7.102, -2.301, -11.448], [-11.344, -10.722, -11.422], [-1.379, -2.315, -11.334], [-2.22, -0.078, -10.04], [-6.564, -0.025, -10.0], [-6.476, -8.65, -9.98], [-2.102, -4.441, -9.929], [-6.326, -4.346, -9.914], [-10.862, -8.63, -9.85], [-4.374, -0.036, -8.474], [-4.375, -12.94, -8.428], [-8.552, -4.404, -8.416], [-8.644, -8.651, -8.402], [-4.222, -4.265, -8.36], [-4.372, -8.617, -8.337], [-8.627, -6.516, -6.852], [-8.642, -2.184, -6.915], [-4.327, -6.444, -6.855], [-4.312, -2.123, -6.856], [-8.635, -10.834, -6.909], [-4.331, -10.806, -6.865], [-6.478, -10.797, -5.344], [-6.478, -6.478, -5.344], [-10.797, -10.797, -5.344], [-2.16, -6.478, -5.344], [-2.16, -2.16, -5.344], [-6.478, -2.16, -5.344], [-6.478, -8.638, -3.818], [-6.478, -4.319, -3.818], [-10.797, -8.638, -3.818], [-2.16, -4.319, -3.818], [-2.16, 0.0, -3.818], [-6.478, 0.0, -3.818], [0.0, 0.0, -2.29], [-4.319, -8.638, -2.29], [-4.319, 0.0, -2.29], [-8.638, -8.638, -2.29], [-8.638, -4.319, -2.29], [-4.319, -4.319, -2.29], [-4.319, -10.797, -0.764], [-4.319, -6.478, -0.764], [-8.638, -10.797, -0.764], [-8.638, -6.478, -0.764], [-8.638, -2.16, -0.764], [-4.319, -2.16, -0.764], [-6.478, -2.16, 0.764], [-10.797, -10.797, 0.764], [-2.16, -2.16, 0.764], [-6.478, -10.797, 0.764], [-6.478, -6.478, 0.764], [-10.797, -6.478, 0.764], [-6.478, 0.0, 2.29], [-10.797, -8.638, 2.29], [-2.16, 0.0, 2.29], [-6.478, -8.638, 2.29], [-6.478, -4.319, 2.29], [-2.16, -4.319, 2.29], [-4.319, -4.319, 3.818], [-4.319, 0.0, 3.818], [-8.638, -4.319, 3.818], [0.0, 0.0, 3.818], [-4.319, -8.638, 3.818], [-8.638, -8.638, 3.818], [-4.319, -2.16, 5.344], [-8.638, -10.797, 5.344], [-8.638, -2.16, 5.344], [-4.319, -10.797, 5.344], [-4.319, -6.478, 5.344], [-8.638, -6.478, 5.344], [-2.152, -6.519, 6.86], [-2.178, -2.094, 6.867], [-6.481, -6.412, 6.874], [-6.472, -2.188, 6.875], [-10.78, -10.74, 6.883], [-6.486, -10.792, 6.878], [-2.282, -4.309, 8.28], [-6.478, -0.007, 8.357], [-10.56, -8.624, 8.468], [-6.362, -8.589, 8.378], [-6.711, -12.914, 8.453], [-6.518, -4.31, 8.514], [-0.082, -0.08, 9.715], [-4.185, -8.528, 9.882], [-8.819, -4.351, 9.883], [-4.311, -4.511, 10.056], [-8.324, -8.569, 10.166], [-4.531, -0.156, 10.22], [-1.322, -2.204, 11.227], [-2.706, -6.469, 11.39], [-4.209, -10.849, 11.403], [-7.754, -6.183, 11.872], [-9.47, -10.566, 11.866], [-6.524, -1.969, 11.917], [-6.821, -12.61, 12.554], [-11.429, -8.891, 12.619], [-5.381, -8.33, 12.611], [-8.481, -0.333, 12.665], [-9.844, -4.642, 12.684], [-3.887, -4.03, 12.644], [-7.907, -8.723, 13.134], [-5.01, -0.088, 13.156], [-6.414, -4.413, 13.271], [-2.292, -2.056, 13.728], [-11.245, -11.352, 13.718], [-5.247, -10.694, 13.795], [-8.307, -2.698, 13.734], [-9.776, -7.016, 13.723], [-3.795, -6.378, 13.856], [-4.951, -2.428, 14.216], [-6.405, -6.799, 14.284], [-7.848, -11.059, 14.283], [-8.385, -5.133, 14.835], [-9.842, -9.421, 14.81], [-6.944, -0.792, 14.843], [-3.805, -8.808, 14.967], [-2.336, -4.469, 14.968], [-0.868, -0.162, 14.98], [-6.336, -9.145, 15.567], [-3.442, -0.544, 15.55], [-4.887, -4.83, 15.594], [-3.733, -11.09, 16.042], [-0.85, -2.454, 16.03], [-2.29, -6.763, 16.045], [-6.848, -3.167, 16.005], [-8.308, -7.486, 16.025], [-9.728, -11.795, 15.998], [-6.32, -11.534, 16.674], [-3.433, -2.897, 16.694], [-4.87, -7.215, 16.693], [-7.993, -0.535, 17.237], [-9.421, -4.856, 17.24], [-10.86, -9.179, 17.229], [-5.357, -1.187, 17.224], [-6.794, -5.508, 17.243], [-8.238, -9.829, 17.216], [-1.984, -0.96, 17.78], [-3.417, -5.273, 17.805], [-4.855, -9.6, 17.784], [-5.386, -3.613, 18.353], [-6.82, -7.929, 18.345], [-8.253, -12.25, 18.331], [-7.952, -2.959, 18.413], [-9.392, -7.274, 18.42], [-10.823, -11.602, 18.404], [-4.796, -11.969, 19.034], [-1.925, -3.324, 19.03], [-3.346, -7.652, 19.024], [-6.514, -0.928, 19.508], [-7.946, -5.243, 19.521], [-9.371, -9.571, 19.513], [-5.333, -5.962, 19.531], [-6.76, -10.282, 19.514], [-3.902, -1.633, 19.526], [-0.456, -1.386, 20.114], [-1.903, -5.693, 20.127], [-3.314, -10.029, 20.122], [-6.494, -3.341, 20.777], [-7.906, -7.66, 20.761], [-9.347, -12.008, 20.745], [-3.826, -3.996, 20.756], [-5.236, -8.323, 20.733], [-6.68, -12.649, 20.737]]}}, {"contact_face": "(10-11)", "contact_strains_percent": [6.5, -5.5], "area_angstrom2": 111.9, "formula": "As56In48Si63Ta36", "electron_barrier_eV": -0.38, "hole_barrier_eV": 0.63, "interface_energy_J_per_m2": 1.54, "rough_electron_barriers_at_the_semiconductors_upper_and_lower_faces_from_the_field_in_its_middle_eV": [-0.54, -0.23], "k_mesh": [4, 2, 1], "largest_force_eV_per_angstrom": 0.088, "relaxation_settled": true, "thickest_mixed_layer_angstrom": 0.0, "contact_atoms": 99, "contact_atoms_over_3.6_angstrom_from_the_semiconductors": 59, "structure_from_the_learned_potential": {"lattice_angstrom": [[-8.638, 0.0, 0.0], [-4.319, -12.957, 0.0], [-0.762, -0.689, 38.809]], "species": ["Si", "Si", "Si", "Si", "Si", "Si", "Si", "Si", "Si", "Si", "Si", "Si", "Ta", "Ta", "Si", "Ta", "Si", "Si", "Ta", "Ta", "Ta", "Si", "Si", "Si", "Ta", "Ta", "Ta", "As", "As", "As", "As", "As", "As", "In", "In", "In", "In", "In", "In", "As", "As", "As", "As", "As", "As", "In", "In", "In", "In", "In", "In", "As", "As", "As", "As", "As", "As", "In", "In", "In", "In", "In", "In", "As", "As", "As", "As", "As", "As", "In", "In", "In", "In", "In", "In", "As", "As", "As", "As", "As", "As", "In", "In", "In", "In", "In", "In", "As", "As", "As", "As", "As", "As", "In", "In", "In", "In", "In", "In", "As", "As", "As", "As", "As", "As", "In", "In", "In", "In", "In", "In", "As", "As", "As", "As", "As", "As", "In", "In", "In", "In", "In", "In", "As", "As", "As", "As", "As", "As", "As", "As", "Si", "Si", "Si", "Ta", "Ta", "Ta", "Si", "Si", "Si", "Ta", "Ta", "Ta", "Ta", "Ta", "Si", "Ta", "Si", "Si", "Si", "Si", "Si", "Si", "Si", "Si", "Si", "Si", "Si", "Si", "Si", "Si", "Si", "Si", "Si", "Ta", "Ta", "Ta", "Ta", "Ta", "Ta", "Ta", "Ta", "Ta", "Si", "Si", "Si", "Si", "Si", "Si", "Si", "Si", "Si", "Si", "Si", "Si", "Si", "Si", "Si", "Si", "Si", "Si", "Ta", "Ta", "Ta", "Ta", "Ta", "Ta", "Ta", "Ta", "Ta", "Si", "Si", "Si"], "cartesian_positions_angstrom": [[-11.508, -10.214, -17.021], [-4.324, -5.875, -16.991], [-5.783, -1.574, -16.994], [-8.386, -1.208, -16.449], [-5.464, -9.841, -16.443], [-6.885, -5.528, -16.435], [-8.044, -10.513, -16.317], [-9.516, -6.15, -16.291], [-2.344, -1.857, -16.291], [-10.051, -12.136, -15.768], [-2.784, -7.802, -15.74], [-4.316, -3.518, -15.716], [-4.065, -11.754, -15.287], [-5.451, -7.46, -15.275], [-6.671, -12.429, -15.277], [-6.968, -3.135, -15.262], [-9.604, -3.752, -15.218], [-8.006, -8.067, -15.216], [-9.917, -9.782, -14.64], [-4.319, -1.139, -14.555], [-2.835, -5.476, -14.53], [-6.843, -0.755, -14.248], [-3.769, -9.422, -14.213], [-5.4, -5.143, -14.138], [-6.51, -10.099, -14.132], [-8.002, -5.6, -14.097], [-0.8, -1.366, -14.096], [-9.72, -7.422, -13.408], [-2.965, -3.014, -13.407], [-8.568, -11.645, -13.293], [-8.071, -3.294, -12.765], [-5.094, -8.257, -12.76], [-4.748, -11.971, -12.75], [-5.821, -2.097, -11.777], [-10.98, -10.768, -11.733], [-2.786, -6.33, -11.567], [-6.859, -6.381, -11.522], [-6.733, -10.828, -11.223], [-1.694, -2.159, -11.211], [-10.738, -12.955, -10.096], [-11.064, -8.605, -10.052], [-6.115, -4.276, -9.999], [-1.923, -4.407, -9.852], [-6.788, -8.566, -9.854], [-2.191, -0.036, -9.744], [-4.508, -8.654, -8.428], [-12.837, -12.951, -8.424], [-8.317, -4.314, -8.424], [-8.952, -8.608, -8.385], [-4.436, -0.012, -8.348], [-4.11, -4.335, -8.324], [-8.633, -6.454, -6.879], [-8.604, -2.159, -6.901], [-4.314, -6.519, -6.867], [-4.316, -2.168, -6.844], [-8.673, -10.778, -6.881], [-4.321, -10.801, -6.891], [-6.478, -10.797, -5.344], [-6.478, -6.478, -5.344], [-10.797, -10.797, -5.344], [-2.16, -6.478, -5.344], [-2.16, -2.16, -5.344], [-6.478, -2.16, -5.344], [-6.478, -8.638, -3.818], [-6.478, -4.319, -3.818], [-10.797, -8.638, -3.818], [-2.16, -4.319, -3.818], [-2.16, 0.0, -3.818], [-6.478, 0.0, -3.818], [0.0, 0.0, -2.29], [-4.319, -8.638, -2.29], [-4.319, 0.0, -2.29], [-8.638, -8.638, -2.29], [-8.638, -4.319, -2.29], [-4.319, -4.319, -2.29], [-4.319, -10.797, -0.764], [-4.319, -6.478, -0.764], [-8.638, -10.797, -0.764], [-8.638, -6.478, -0.764], [-8.638, -2.16, -0.764], [-4.319, -2.16, -0.764], [-6.478, -2.16, 0.764], [-10.797, -10.797, 0.764], [-2.16, -2.16, 0.764], [-6.478, -10.797, 0.764], [-6.478, -6.478, 0.764], [-10.797, -6.478, 0.764], [-6.478, 0.0, 2.29], [-10.797, -8.638, 2.29], [-2.16, 0.0, 2.29], [-6.478, -8.638, 2.29], [-6.478, -4.319, 2.29], [-2.16, -4.319, 2.29], [-4.319, -4.319, 3.818], [-4.319, 0.0, 3.818], [-8.638, -4.319, 3.818], [0.0, 0.0, 3.818], [-4.319, -8.638, 3.818], [-8.638, -8.638, 3.818], [-4.319, -2.16, 5.344], [-8.638, -10.797, 5.344], [-8.638, -2.16, 5.344], [-4.319, -10.797, 5.344], [-4.319, -6.478, 5.344], [-8.638, -6.478, 5.344], [-2.164, -6.495, 6.819], [-2.139, -2.065, 6.862], [-6.476, -6.46, 6.813], [-6.499, -2.124, 6.857], [-10.803, -10.806, 6.866], [-6.467, -10.845, 6.913], [-2.12, -4.302, 8.288], [-6.597, -4.328, 8.359], [-10.841, -8.616, 8.376], [-6.403, -8.584, 8.372], [-6.653, 0.004, 8.423], [-2.059, -0.031, 8.58], [-4.329, -4.354, 9.646], [-4.418, -0.055, 9.774], [-8.605, -8.576, 9.776], [-8.742, -4.537, 9.955], [-4.328, -8.71, 10.044], [-8.585, -0.056, 10.385], [-3.679, -6.394, 11.326], [-8.412, -10.756, 11.346], [-4.716, -2.316, 11.363], [-10.929, -10.436, 11.41], [-8.912, -6.625, 11.759], [-8.377, -2.557, 11.764], [-5.506, -10.563, 11.844], [-6.37, -5.889, 11.835], [-9.669, -12.678, 12.762], [-11.13, -8.433, 12.826], [-3.809, -4.019, 12.818], [-12.22, -12.11, 13.172], [-5.083, -7.881, 13.182], [-6.37, -3.554, 13.205], [-7.648, -8.597, 13.297], [-6.158, -12.941, 13.306], [-9.081, -4.21, 13.343], [-2.298, -5.97, 13.56], [-9.542, -10.255, 13.765], [-3.832, -1.589, 13.788], [-7.57, -6.159, 14.286], [-8.968, -1.84, 14.363], [-6.451, -1.152, 14.368], [-6.09, -10.485, 14.403], [-4.97, -5.509, 14.423], [-3.555, -9.821, 14.457], [-8.078, -12.16, 14.797], [-2.328, -3.529, 14.808], [-9.523, -7.869, 14.839], [-3.497, -7.46, 15.417], [-10.692, -11.806, 15.465], [-4.942, -3.182, 15.464], [-7.516, -3.83, 15.534], [-4.656, -12.467, 15.551], [-6.113, -8.145, 15.568], [-2.248, -1.164, 16.1], [-8.009, -9.802, 16.128], [-9.43, -5.494, 16.114], [-7.571, -1.372, 16.644], [-4.713, -10.008, 16.688], [-6.153, -5.704, 16.662], [-3.453, -5.061, 16.626], [-4.903, -0.741, 16.633], [-10.671, -9.364, 16.662], [-9.444, -3.114, 17.217], [-6.578, -11.752, 17.251], [-8.02, -7.434, 17.25], [-6.07, -3.354, 17.803], [-11.829, -11.985, 17.812], [-4.627, -7.663, 17.805], [-3.423, -2.661, 17.826], [-9.186, -11.294, 17.83], [-10.633, -6.966, 17.83], [-8.039, -5.063, 18.326], [-0.834, -0.75, 18.334], [-6.593, -9.375, 18.35], [-1.999, -4.685, 18.923], [-3.446, -0.377, 18.928], [-9.198, -9.009, 18.934], [-4.582, -5.33, 19.008], [-6.022, -1.02, 19.008], [-11.776, -9.646, 19.026], [-7.959, -2.687, 19.566], [-5.068, -11.318, 19.579], [-6.505, -6.998, 19.578], [-4.642, -2.896, 20.097], [-10.387, -11.532, 20.097], [-3.196, -7.207, 20.107], [-9.185, -6.583, 20.124], [-1.992, -2.275, 20.121], [-7.741, -10.907, 20.12], [-6.517, -4.63, 20.678], [-7.947, -0.318, 20.673], [-5.066, -8.949, 20.699], [-3.158, -4.869, 21.299], [-4.593, -0.569, 21.293], [-10.318, -9.188, 21.312], [-9.133, -4.179, 21.276], [-6.247, -12.819, 21.256], [-7.682, -8.492, 21.273]]}, "structure_relaxed_in_r2scan": {"lattice_angstrom": [[-8.638, 0.0, 0.0], [-4.319, -12.957, 0.0], [-0.68, -0.682, 38.884]], "species": ["Si", "Si", "Si", "Si", "Si", "Si", "Si", "Si", "Si", "Si", "Si", "Si", "Ta", "Ta", "Si", "Ta", "Si", "Si", "Ta", "Ta", "Ta", "Si", "Si", "Si", "Ta", "Ta", "Ta", "As", "As", "As", "As", "As", "As", "In", "In", "In", "In", "In", "In", "As", "As", "As", "As", "As", "As", "In", "In", "In", "In", "In", "In", "As", "As", "As", "As", "As", "As", "In", "In", "In", "In", "In", "In", "As", "As", "As", "As", "As", "As", "In", "In", "In", "In", "In", "In", "As", "As", "As", "As", "As", "As", "In", "In", "In", "In", "In", "In", "As", "As", "As", "As", "As", "As", "In", "In", "In", "In", "In", "In", "As", "As", "As", "As", "As", "As", "In", "In", "In", "In", "In", "In", "As", "As", "As", "As", "As", "As", "In", "In", "In", "In", "In", "In", "As", "As", "As", "As", "As", "As", "As", "As", "Si", "Si", "Si", "Ta", "Ta", "Ta", "Si", "Si", "Si", "Ta", "Ta", "Ta", "Ta", "Ta", "Si", "Ta", "Si", "Si", "Si", "Si", "Si", "Si", "Si", "Si", "Si", "Si", "Si", "Si", "Si", "Si", "Si", "Si", "Si", "Ta", "Ta", "Ta", "Ta", "Ta", "Ta", "Ta", "Ta", "Ta", "Si", "Si", "Si", "Si", "Si", "Si", "Si", "Si", "Si", "Si", "Si", "Si", "Si", "Si", "Si", "Si", "Si", "Si", "Ta", "Ta", "Ta", "Ta", "Ta", "Ta", "Ta", "Ta", "Ta", "Si", "Si", "Si"], "cartesian_positions_angstrom": [[-11.526, -10.212, -17.053], [-4.325, -5.882, -17.019], [-5.786, -1.576, -17.027], [-8.353, -1.228, -16.461], [-5.454, -9.859, -16.493], [-6.878, -5.553, -16.479], [-8.026, -10.501, -16.324], [-9.464, -6.166, -16.315], [-2.292, -1.844, -16.301], [-10.031, -12.124, -15.787], [-2.788, -7.796, -15.778], [-4.285, -3.532, -15.738], [-4.051, -11.737, -15.308], [-5.423, -7.479, -15.321], [-6.677, -12.426, -15.229], [-6.903, -3.156, -15.306], [-9.561, -3.758, -15.192], [-7.998, -8.058, -15.212], [-9.918, -9.77, -14.669], [-4.306, -1.154, -14.614], [-2.786, -5.474, -14.611], [-6.816, -0.735, -14.268], [-3.77, -9.381, -14.227], [-5.331, -5.171, -14.132], [-6.455, -10.066, -14.166], [-7.928, -5.601, -14.122], [-0.758, -1.348, -14.12], [-9.717, -7.397, -13.405], [-2.897, -3.013, -13.439], [-8.526, -11.636, -13.336], [-8.072, -3.265, -12.792], [-5.108, -8.25, -12.752], [-4.797, -11.977, -12.745], [-5.819, -2.132, -11.76], [-11.033, -10.808, -11.797], [-2.908, -6.384, -11.608], [-6.883, -6.326, -11.486], [-6.756, -10.764, -11.26], [-1.665, -2.132, -11.219], [-10.749, -12.959, -10.115], [-11.048, -8.636, -10.084], [-6.169, -4.254, -9.942], [-1.987, -4.416, -9.916], [-6.78, -8.528, -9.834], [-2.21, 0.002, -9.771], [-4.48, -8.669, -8.444], [-12.85, -12.959, -8.443], [-8.395, -4.331, -8.437], [-8.957, -8.629, -8.39], [-4.444, -0.02, -8.364], [-4.122, -4.348, -8.323], [-8.643, -6.472, -6.871], [-8.617, -2.166, -6.898], [-4.31, -6.533, -6.859], [-4.317, -2.17, -6.841], [-8.673, -10.791, -6.87], [-4.324, -10.81, -6.885], [-6.478, -10.797, -5.344], [-6.478, -6.478, -5.344], [-10.797, -10.797, -5.344], [-2.16, -6.478, -5.344], [-2.16, -2.16, -5.344], [-6.478, -2.16, -5.344], [-6.478, -8.638, -3.818], [-6.478, -4.319, -3.818], [-10.797, -8.638, -3.818], [-2.16, -4.319, -3.818], [-2.16, 0.0, -3.818], [-6.478, 0.0, -3.818], [0.0, 0.0, -2.29], [-4.319, -8.638, -2.29], [-4.319, 0.0, -2.29], [-8.638, -8.638, -2.29], [-8.638, -4.319, -2.29], [-4.319, -4.319, -2.29], [-4.319, -10.797, -0.764], [-4.319, -6.478, -0.764], [-8.638, -10.797, -0.764], [-8.638, -6.478, -0.764], [-8.638, -2.16, -0.764], [-4.319, -2.16, -0.764], [-6.478, -2.16, 0.764], [-10.797, -10.797, 0.764], [-2.16, -2.16, 0.764], [-6.478, -10.797, 0.764], [-6.478, -6.478, 0.764], [-10.797, -6.478, 0.764], [-6.478, 0.0, 2.29], [-10.797, -8.638, 2.29], [-2.16, 0.0, 2.29], [-6.478, -8.638, 2.29], [-6.478, -4.319, 2.29], [-2.16, -4.319, 2.29], [-4.319, -4.319, 3.818], [-4.319, 0.0, 3.818], [-8.638, -4.319, 3.818], [0.0, 0.0, 3.818], [-4.319, -8.638, 3.818], [-8.638, -8.638, 3.818], [-4.319, -2.16, 5.344], [-8.638, -10.797, 5.344], [-8.638, -2.16, 5.344], [-4.319, -10.797, 5.344], [-4.319, -6.478, 5.344], [-8.638, -6.478, 5.344], [-2.162, -6.494, 6.837], [-2.146, -2.05, 6.876], [-6.482, -6.464, 6.834], [-6.498, -2.117, 6.871], [-10.805, -10.837, 6.863], [-6.473, -10.845, 6.925], [-2.193, -4.288, 8.294], [-6.655, -4.322, 8.358], [-10.828, -8.651, 8.357], [-6.451, -8.595, 8.38], [-6.708, -0.003, 8.443], [-2.127, -0.016, 8.603], [-4.412, -4.396, 9.688], [-4.496, 0.044, 9.856], [-8.64, -8.631, 9.858], [-8.815, -4.514, 9.956], [-4.324, -8.638, 9.991], [-8.671, 0.001, 10.427], [-3.647, -6.386, 11.31], [-8.144, -10.764, 11.472], [-4.779, -2.336, 11.396], [-10.941, -10.496, 11.41], [-8.976, -6.62, 11.69], [-8.459, -2.576, 11.761], [-5.419, -10.355, 11.806], [-6.444, -5.881, 11.825], [-9.664, -12.687, 12.711], [-11.086, -8.444, 12.778], [-3.81, -3.99, 12.822], [-12.271, -12.068, 13.184], [-5.038, -7.857, 13.199], [-6.433, -3.544, 13.2], [-7.59, -8.623, 13.362], [-6.162, -13.0, 13.287], [-9.115, -4.217, 13.346], [-2.331, -5.971, 13.608], [-9.538, -10.269, 13.755], [-3.829, -1.589, 13.82], [-7.574, -6.183, 14.303], [-8.981, -1.873, 14.417], [-6.479, -1.126, 14.347], [-6.03, -10.53, 14.432], [-4.971, -5.488, 14.401], [-3.52, -9.784, 14.456], [-8.036, -12.169, 14.836], [-2.319, -3.52, 14.828], [-9.515, -7.879, 14.849], [-3.482, -7.45, 15.431], [-10.709, -11.798, 15.463], [-5.003, -3.165, 15.457], [-7.509, -3.851, 15.566], [-4.623, -12.488, 15.603], [-6.053, -8.172, 15.591], [-2.256, -1.162, 16.116], [-7.982, -9.814, 16.137], [-9.433, -5.495, 16.138], [-7.54, -1.406, 16.665], [-4.661, -10.047, 16.697], [-6.109, -5.726, 16.672], [-3.447, -5.058, 16.626], [-4.899, -0.74, 16.641], [-10.645, -9.361, 16.683], [-9.449, -3.114, 17.24], [-6.588, -11.758, 17.271], [-8.012, -7.434, 17.25], [-6.021, -3.376, 17.858], [-11.753, -12.011, 17.874], [-4.562, -7.683, 17.86], [-3.406, -2.654, 17.85], [-9.153, -11.284, 17.858], [-10.601, -6.969, 17.855], [-7.993, -5.058, 18.346], [-0.779, -0.74, 18.367], [-6.539, -9.375, 18.369], [-1.966, -4.688, 18.968], [-3.406, -0.38, 18.978], [-9.155, -9.001, 18.974], [-4.518, -5.338, 19.046], [-5.954, -1.035, 19.056], [-11.708, -9.663, 19.07], [-7.923, -2.7, 19.607], [-5.032, -11.327, 19.618], [-6.47, -7.004, 19.607], [-4.556, -2.921, 20.151], [-10.304, -11.553, 20.156], [-3.106, -7.216, 20.154], [-9.108, -6.588, 20.136], [-1.92, -2.282, 20.144], [-7.674, -10.914, 20.151], [-6.462, -4.627, 20.718], [-7.899, -0.315, 20.701], [-5.012, -8.933, 20.71], [-3.069, -4.881, 21.374], [-4.508, -0.586, 21.371], [-10.233, -9.212, 21.382], [-9.068, -4.195, 21.347], [-6.17, -12.83, 21.343], [-7.608, -8.499, 21.334]]}}], "notes_on_the_results": {"notes": ["in cells 1 and 2 the two interfaces together are rich in the semiconductor's anions, as the search could choose among a face's endings and add atoms; a real contact with fewer to draw on could have another barrier", "at electron barriers under 0.11 eV the Fermi level is inside r²SCAN's own conduction band, whose electrons may hold the barrier up", "the search could add or remove atoms at the chemical potentials given, as if from a reservoir, and the interface energy includes what that gained; had the two crystals been their only source, with pure elements left over, the same cells would give 1.99 J/m², or less if those elements reacted in turn"]}, "run_times": ["structure search with the learned potential PET-MAD, 4 runs (198 to 227 atoms): 942 to 1,894 s each on 16 vCPUs (AMD EPYC).", "r²SCAN relaxation in our DFT code, 2 runs (198 to 203 atoms): 248 to 249 s each on 60 vCPUs (AMD EPYC, Intel Xeon).", "r²SCAN single point in our DFT code (198 atoms): 318 s on 60 vCPUs (AMD EPYC).", "r²SCAN single point in our DFT code (203 atoms): 229 s on 60 vCPUs (AMD EPYC)."]}